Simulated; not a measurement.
{"formula": "Sr2Ru3O10", "space_group": "P-1", "property": "vacancy", "of": {"defect": "O vacancy", "charge": 0}, "method": {"name": "r²SCAN supercell, relaxed in a fixed cell", "program": "dft", "known_error": "In 25 pure metals the vacancy's energy was 0.3 eV from the measured one on average and up to 1.1 eV off, and O's in twelve oxides 0.8 eV and up to 1.9; no alloy or metallic compound was checked, and of magnetic compounds only two oxides, whose O vacancies were 0.3 and 0.9 eV too high."}, "notes": ["Only the neutral defect was calculated, though in a crystal with a gap a charged one may cost less.", "An element's sites are numbered in the order in which the structure lists them.", "The remaining notes are on the crystal's structure and ground state.", "r²SCAN can choose the wrong magnetic order, or give one to a crystal that really has none."], "caution": "The crystal's structure or ground state is in some doubt; see the notes after the results.", "structure": {"cell": {"a": 5.873, "b": 6.189, "c": 6.404, "alpha": 75.55, "beta": 89.76, "gamma": 62.93}, "sites": [["Sr", "2i", 0.3212, 0.3408, 0.8521], ["Ru", "1a", 0, 0, 0], ["Ru", "2i", 0.2526, 0.9963, 0.5001], ["O", "2i", 0.111, 0.7606, 0.5565], ["O", "2i", 0.1432, 0.6638, 0.0792], ["O", "2i", 0.2589, 0.9995, 0.1971], ["O", "2i", 0.2712, 0.9742, 0.8085], ["O", "2i", 0.3811, 0.2419, 0.4622]], "relaxed_in": "r²SCAN", "starting_structure": "a calculated one from the Materials Project"}, "values": {"formation_energy_with_its_atom_put_in_its_element_eV": null, "element_as": null, "change_of_net_moment_muB": null}, "ground_state": {"method": "r²SCAN", "program": "dft", "energy_above_hull_meV_per_atom": 80, "magnetic_order": "antiferromagnetic"}, "notes_on_the_results": {"notes": ["Its energy isn't settled. The crystal itself has a lower form, into which the defect lets it relax. With the atom put back, the supercell of 90 atoms relaxes to 5 meV per atom under the crystal, or 0.44 eV in all. There O has moved furthest, by 0.36 Å, and to within 0.1 Å the space group is P-1. It changes the moments of atoms over 5.0 Å away by up to 0.4 μB, so the supercell has left the crystal's magnetic state. In a supercell of 90 atoms that repeats every 10.3 Å, the calculation gave 1.14 eV for the vacancy on O2, against O₂ molecules. The vacancy is set against the supercell relaxed without it, which lies 0.44 eV under the undistorted crystal. The cell's net moment changed by 2.00 μB. A lone vacancy's energy in this crystal may be very different, so nothing here counts as a value. A learned potential (PET-OMat) finds the crystal itself ready to distort, as DFT does, so DFT started from the undistorted crystal. Other minima weren't looked for, and one may be lower.", "The remaining notes are on the crystal's structure and ground state.", "The crystal's relaxation began in space group C2/m with 15 atoms in the primitive cell, and didn't keep that symmetry.", "Without a U, the gap in r²SCAN of a compound with moments on an open d shell can be several times too narrow.", "The ground state leaves out spin–orbit coupling, which is strong on Ru, and can change or remove the moments, and with them the order and any gap."]}, "run_times": {"this_property": ["The learned potential PET-OMat, relaxations of a supercell with a vacancy (89 atoms, 5 defect positions): 2.5 min on 16 vCPUs (AMD EPYC).", "r²SCAN relaxation in a fixed cell, 6 runs (8 k-points, spin-polarised): from 3.8 min (90 atoms, 10 steps) to 5.5 min (89 atoms, 15 steps) on 16 vCPUs (AMD EPYC), summing to 29 min.", "r²SCAN single point, 10 runs (spin-polarised): from 22 s (30 atoms, 24 k-points) to 8.5 min (89 atoms, 48 k-points) on 16 vCPUs (AMD EPYC), summing to 40 min.", "Together these used 19 vCPU-hours.", "Its runs, timed or not, include those on the perfect crystal, but not any shared ones behind its element's energy."]}}